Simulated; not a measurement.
{"formula": "BaYSn3", "space_group": "Cmcm", "property": "electric field gradients and quadrupole couplings", "method": {"name": "r²SCAN", "program": "dft", "known_error": "In our tests on 74 crystals, 83 quadrupole couplings of various elements lay typically 10% from the measured ones, and within 25% four times in five, though small ones can be far off."}, "notes": ["The gradients are for atoms at rest. Vzz is the tensor's principal value of largest size. A coupling is the size of eQVzz/h, for the isotope's tabulated quadrupole moment Q (Stone, IAEA, INDC(NDS)-0833, 2021). A site's number counts its element's sites in the structure's order.", "Spin–orbit coupling is left out, which can move the gradients at and beside Sn. In our tests it moved some heavy elements' by next to nothing, and Bi's in Bi₂Se₃ by over half."], "caution": "Some of these results are doubtful; see the notes after them.", "values": {"sites": {"Ba": {"Vzz_1e21_V_per_m2": -4.8, "asymmetry": 0.45, "Vzz_axis": "along c", "isotope": "137Ba", "quadrupole_coupling_size_MHz": 27.4, "highest_NQR_line_MHz": 14.2}, "Y": {"Vzz_1e21_V_per_m2": 1.48, "asymmetry": 0.02}, "Sn1": {"Vzz_1e21_V_per_m2": -26.1, "asymmetry": 0.13}, "Sn2": {"Vzz_1e21_V_per_m2": 13.7, "asymmetry": 0.81}, "Sn3": {"Vzz_1e21_V_per_m2": -13.4, "asymmetry": 0.33}}}, "structure": {"cell": {"a": 4.795, "b": 30.399, "c": 4.487}, "sites": [["Ba", "4c", 0, 0.0787, 0.25], ["Y", "4c", 0, 0.7972, 0.25], ["Sn", "4c", 0, 0.3674, 0.25], ["Sn", "4c", 0, 0.4723, 0.25], ["Sn", "4c", 0, 0.6957, 0.25]], "relaxed_in": "r²SCAN", "starting_structure": "a calculated one from the Alexandria database"}, "ground_state": {"method": "r²SCAN", "program": "dft", "energy_above_hull_meV_per_atom": 86, "magnetic_order": "none"}, "notes_on_the_results": {"notes": ["At Y, Sn1, Sn2 and Sn3, a coarser mesh of k-points may change the gradient by up to a quarter, or by 0.04 × 10²¹ V/m² where it is small.", "Where the asymmetry is near 1, Vzz's sign and axis say little."]}, "run_times": {"this_property": ["r²SCAN single point with electric field gradients, 2 runs (10 atoms): 26 s (630 k-points) and 41 s (1,248 k-points) on 16 vCPUs (Intel Xeon)."]}}